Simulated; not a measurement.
{"formula": "C13H19NO2", "space_group": "Cc", "property": "spin–orbit splittings at the band edges", "method": {"name": "r²SCAN with spin–orbit coupling", "program": "dft", "known_error": "In our tests on 11 semiconductors with no atom heavier than tellurium, r²SCAN's split-off energies were typically 5% under the measured ones (in Carrier and Wei, arXiv:cond-mat/0403409), while its gaps are usually too narrow, and its spin splittings have had only one test against measurement (Sakano et al., arXiv:1205.3005)."}, "notes": ["The bands, and so the gap, were made self-consistent with spin–orbit coupling, with no atom moved.", "Coordinates of k are in the reciprocal axes of the conventional cell.", "The remaining notes are on the crystal's structure and ground state.", "In a crystal of molecules, the gap in r²SCAN+rVV10 was typically 35 to 45% narrower than by G₀W₀ in our tests."], "structure": {"cell": {"a": 5.898, "b": 16.799, "c": 11.359, "beta": 96.52}, "sites": [["C", "4a", 0, 0.0337, 0], ["C", "4a", 0.0189, 0.4059, 0.7916], ["C", "4a", 0.0258, 0.1004, 0.8135], ["C", "4a", 0.015, 0.3421, 0.8865], ["C", "4a", 0.1182, 0.0493, 0.9035], ["C", "4a", 0.1579, 0.4491, 0.6127], ["C", "4a", 0.1962, 0.3815, 0.4185], ["C", "4a", 0.257, 0.3227, 0.9405], ["C", "4a", 0.2653, 0.2596, 0.0366], ["C", "4a", 0.2873, 0.4319, 0.5093], ["C", "4a", 0.312, 0.3653, 0.3217], ["C", "4a", 0.3905, 0.3632, 0.7473], ["C", "4a", 0.3966, 0.2988, 0.8411], ["H", "4a", -0.0204, 0.4627, 0.5823], ["H", "4a", 0.0362, 0.295, 0.632], ["H", "4a", 0.0734, -0.0063, 0.0693], ["H", "4a", 0.0298, 0.3549, 0.4226], ["H", "4a", 0.0731, 0.2125, 0.3769], ["H", "4a", 0.0898, 0.4614, 0.8326], ["H", "4a", 0.0791, 0.1601, 0.6738], ["H", "4a", 0.1356, 0.2729, 0.0963], ["H", "4a", 0.2311, 0.5018, 0.6605], ["H", "4a", 0.224, 0.2007, -0.002], ["H", "4a", 0.2831, 0.0226, 0.8962], ["H", "4a", 0.236, 0.3269, 0.2514], ["H", "4a", 0.332, 0.3772, 0.9824], ["H", "4a", 0.328, 0.2432, 0.8009], ["H", "4a", 0.3465, 0.0808, 0.2502], ["H", "4a", 0.4112, 0.1369, 0.4544], ["H", "4a", 0.4714, 0.4178, 0.7864], ["H", "4a", 0.4341, 0.212, 0.3477], ["H", "4a", 0.4855, 0.3449, 0.6747], ["O", "4a", -0.012, 0.2408, 0.6003], ["O", "4a", 0.1458, 0.114, 0.7211], ["N", "4a", 0.1555, 0.3819, 0.6968]], "relaxed_in": "r²SCAN+rVV10", "starting_structure": "a measured one from the Crystallography Open Database"}, "values": {"r²SCAN_gap_without_the_coupling_eV": 4.05, "r²SCAN_gap_with_the_coupling_eV": 4.05, "valence_top_at": "near k = (0.5, 0.04, −0.04)", "conduction_bottom_at": "near k = (0.5, 0.04, −0.04)", "valence_spin_splitting_meV": 0, "valence_spin_splitting_coefficient_α_eV_Å": "under 0.05", "conduction_spin_splitting_meV": 0, "conduction_spin_splitting_coefficient_α_eV_Å": "under 0.05"}, "ground_state": {"method": "r²SCAN+rVV10", "program": "dft", "energy_above_hull_meV_per_atom": 130, "magnetic_order": "none"}, "notes_on_the_results": {"notes": ["Without the coupling, neither edge is a threefold level that lies clear of the other bands, so no split-off energy is given.", "Spins at the valence edge: the band's two branches lie within 1 meV of each other. Near the zone-boundary point k = (0.5, 0.5, 0) they have no splitting that is linear in k, or one with a coefficient under 0.05 eV Å.", "Spins at the conduction edge: the band's two branches lie within 1 meV of each other. Near the zone-boundary point k = (0.5, 0.5, 0) they have no splitting that is linear in k, or one with a coefficient under 0.05 eV Å."]}, "run_times": {"this_property": ["r²SCAN single point, 2 runs (70 atoms): 14 s (16 k-points) and 35 s (81 k-points) on 16 vCPUs (Intel Xeon).", "r²SCAN single point with band energies, 3 runs (70 atoms, 16 k-points): from 26 s (bands at 20 k-points) to 67 s (bands at 60 k-points) on 16 vCPUs (Intel Xeon), summing to 2.1 min.", "r²SCAN+SOC single point with band energies (70 atoms, 16 k-points, with a search for the band edges over many further k-points): 94 s on 16 vCPUs (AMD EPYC).", "Together these used 72 vCPU-minutes."]}}